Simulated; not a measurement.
{"property": "adsorption energy beyond DFT", "adsorbate": "AlMe2Cl", "adsorbate_name": "chlorodimethylaluminium", "adsorbate_formula": "C2H6AlCl", "surface": "bare monoclinic HfO₂(001)", "series": ["Adsorption of the methylaluminium chlorides on bare monoclinic HfO₂(001), changing the number of Cl", "Adsorption of compounds of Al on bare monoclinic HfO₂(001), changing the ligands", "Adsorption of AlMe2Cl on bare HfO₂, changing its form and face", "Adsorption of AlMe2Cl on monoclinic HfO₂(001), changing how the surface is ended"], "definition": "The energy of the slab with one adsorbate, less those of the relaxed clean slab and the free adsorbate, so that a negative one means binding. It has no zero-point, thermal or spin–orbit term.", "slab": "The slab was cut from the bulk crystal, with 4 trilayers, of which the lowest is held. Its back is bare and relaxed. Its cell has 64 O and 32 Hf, and one adsorbate on one side, which is 0.95 per nm².", "structures": "A value beyond DFT is from single points on r²SCAN+rVV10's lattice and structures, and not at its own minimum. The structure with the adsorbate is the lowest found in which it stays whole, from poses that learned potentials proposed. Its Cl is bonded to 1 Hf of the surface; its Al is bonded to 1 O of the surface. Within the slab 1 Hf–O bond opened and 1 Hf–O bond formed.", "methods": {"RPA": "Exact exchange and the RPA's correlation on PBEsol's orbitals, with PAW, cutoffs of 570 eV for the orbitals and 200 eV for the response, and the DFT code's own corrections for that cutoff and for the mesh. It takes the whole slab, without spin, in a cell 24 Å high, with the Γ point, and the free adsorbate in a box. rSE adds renormalised single excitations.", "the functionals": "Plane-wave PAW DFT, with a dipole correction and Gaussian smearing of 0.01 eV, extrapolated to none. r²SCAN+rVV10 relaxed the slabs at a cutoff of 570 eV with the Γ point. rev-vdW-DF2, RPBE-D3, HSE06-D3 and ωB97M-V are self-consistent single points on those structures, at 510 eV (570 for ωB97M-V). D3 is the dftd3 library's, with zero damping for RPBE and Becke–Johnson damping for HSE06. The free adsorbate is in a box, at Γ, relaxed from a conformer that the learned potential OrbMol chose. The DFT code's cutoffs are the middle of a smooth edge, and its single points have its search for lower electronic states. The slab's runs have no spin, and that with the adsorbate was tested for a magnetic state."}, "known_errors": {"beyond DFT": "This sort of face and adsorbate is unchecked against measurements. Against 13 measured energies of small molecules on bare TiO₂, RPA+rSE erred by 0.23 eV (29%) on average, nearly all by binding too strongly, which missed our marks; RPA erred by 0.06 eV (8%) on average, which met our marks; r²SCAN+rVV10 erred by 0.14 eV (18%) in the same cases. rSE can overshoot in bonds to a metal with an empty d shell. In 76 adsorptions on covalent faces, mostly weak ones (with a median of 0.4 eV), correcting a cluster to CCSD(T) moved RPA+rSE by 0.03 eV (6%) on average, and the RPA alone lay 0.09 eV (17%) from the result. In tests of convergence alone, a finer mesh or a higher response cutoff moved the RPA by 0.01 eV (1%) on average.", "the functionals": "Against 25 measured energies of small molecules on bare MgO, TiO₂ and ZnO, r²SCAN+rVV10 passed our check. It missed them by 0.12 eV on average (20% of their mean), always binding too strongly, and changes between like cases by 0.08 eV (23%). The other methods' errors in the energies were 9% in rev-vdW-DF2, 17% in RPBE-D3, 24% in HSE06-D3 and 19% in ωB97M-V. None of those adsorbates had Al or Cl, so this case counts as unchecked. In 76 adsorptions of molecules on silicon and, less often, its oxide and nitride, mostly weak ones, the mean differences from our values corrected to CCSD(T) were 8% (0.05 eV) for r²SCAN+rVV10, 10% for rev-vdW-DF2, 12% for ωB97M-V, 15% for RPBE-D3 and 17% for HSE06-D3. In 70 random cases, two searches that were at least as thorough as this one differed by over 0.05 eV in five (by up to 1.2 eV, or about 50%), and in a sixth only one of them found a minimum with the molecule whole. So a lower structure is missed in a few per cent or more. In 25 cases, 1.3 to 2 times the area moved the energy by 0.02 eV on average (1%), and 0.19 at most. In 27 cases on nine crystalline faces, a slab half as thick again moved it by 0.01 eV on average (1%) and 0.08 at most, but on rutile TiO₂(110) the thickness moved it by up to 0.3 eV (12%)."}, "notes": ["The energies count from a single molecule, but its vapour can be largely dimers or larger clusters, from which it would bind less strongly.", "The energies here count from a higher, metastable form."], "adsorption_energy_eV": {"RPA+rSE": -3.22, "RPA": -3.19, "r²SCAN+rVV10": -3.39, "rev-vdW-DF2": -2.9, "RPBE-D3": -2.68, "HSE06-D3": -3.56, "ωB97M-V": -3.39}, "agreement": "All the methods agree on the sign.", "parts_of_RPA+rSE_eV": {"without_correlation": -2.35, "RPA_correlation": -0.84, "single_excitations": -0.03}, "structure": {"about": "In Å, from the slab's nearest atom, with z along the outward normal.", "cell_ang": [[10.179, 0.0, 0.0], [0.0, 10.368, 0.0], [0.0, 0.0, 31.0]], "adsorbate": ["Al -0.64 -0.09 1.68", "C 0.08 1.25 2.88", "H -0.34 1.16 3.88", "H -0.09 2.26 2.52", "H 1.17 1.13 2.99", "C -1.14 -1.91 2.18", "H -0.27 -2.52 2.47", "H -1.66 -2.48 1.41", "H -1.82 -1.87 3.04", "Cl -2.92 0.58 1.17"], "nearest_atoms_of_the_slab": ["O 0.00 0.00 0.00", "Hf -3.73 1.62 -0.92", "O 0.40 2.82 -0.10", "O 0.61 -2.90 -0.15", "O -2.13 -2.39 -1.58", "O -2.00 -5.04 -0.34", "Hf -0.30 -1.54 -1.29", "O -4.89 2.83 -0.02", "Hf -3.45 -3.75 -0.98", "O -4.73 -2.54 -0.09", "O -4.24 -0.06 -1.99", "O -2.27 2.68 -1.65", "Hf 1.47 1.30 -0.92"]}, "run_times": ["the RPA on PBEsol's orbitals, in the DFT code, 2 runs (96 to 106 atoms): 47 to 50 s each on one H200.", "the RPA on PBEsol's orbitals, for the free adsorbate, in the DFT code (10 atoms): 28 s on one H100."]}